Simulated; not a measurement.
{"formula": "PdPt14Sn", "space_group": "Amm2", "property": "orbital make-up of the electronic states", "method": {"name": "r²SCAN, with Löwdin's projections of the states", "program": "our DFT code", "known_error": "In our tests on 61 crystals, our DFT code and VASP agreed within 0.05 eV on a centre and 1 point on a share nine times in ten, but another choice of orbitals often changes a share by 10 to 60% of itself, and typically moves a centre by 0.1 eV, or by 0.3 for an early metal's d and 0.7 for a metal's p."}, "notes": ["Our DFT code projects the states on free atoms' orbitals, made orthogonal by Löwdin's method, and our own script averages over energy, so counts and shares are approximate.", "A shell's centre is the mean energy of the middle 80% of its filled states, over all its element's atoms, and its marks are the means around their 10% and 90% points. Its count includes its share of the bonds, so a formally empty shell has one too.", "Energies are from the Fermi level, and states are counted down to −12 eV, or −17 for Sn 5s and Sn 5p. A shell may have gaps between its marks, so its centre is a mean and needn't be a level. Weight in a distant band can pull a mark far out, and the centre too.", "Densities of states are of both spins, and are converged to about 5%, except beside narrow peaks and in dips. Those at the Fermi level are averaged over about 0.1 eV, so beside a steep edge they take in its tail.", "The rest of the states lies in shells that aren't named, such as most elements' outer s, or in no orbital, as between the atoms. Most metals' empty p shells aren't projected on, so their neighbours' counts and shares take in part of that weight.", "These states are calculated without spin–orbit coupling, which would split Pt 5d and Sn 5p."], "caution": "The crystal's structure or ground state is in some doubt; see the notes after the results.", "structure": {"cell": {"a": 9.316, "b": 5.535, "c": 9.64}, "sites": [["Pd", "2a", 0, 0, 0], ["Pt", "2b", 0.5, 0, 0.1702], ["Pt", "2b", 0.5, 0, 0.6699], ["Pt", "4c", 0.2491, 0, 0.3345], ["Pt", "4c", 0.25, 0, 0.835], ["Pt", "4d", 0, 0.2492, 0.7505], ["Pt", "4e", 0.5, 0.2501, 0.42], ["Pt", "8f", 0.2496, 0.2494, 0.0851], ["Sn", "2a", 0, 0, 0.5012]], "relaxed_in": "r²SCAN", "starting_structure": "a calculated one from the Alexandria database"}, "values": {"filled_shells": {"Pd 4d": {"electrons_per_atom": 9.3, "centre_eV": -2.95, "lower_mark_eV": -5.5, "upper_mark_eV": -0.7}, "Pt 5d": {"electrons_per_atom": 9.0, "centre_eV": -3.3, "lower_mark_eV": -6.0, "upper_mark_eV": -0.6}, "Sn 5s": {"electrons_per_atom": 1.3, "centre_eV": -8.74, "lower_mark_eV": -10.6, "upper_mark_eV": -1.9}, "Sn 5p": {"electrons_per_atom": 2.6, "centre_eV": -5.22, "lower_mark_eV": -7.6, "upper_mark_eV": -1.9}}, "states_at_the_fermi_level_per_eV_per_atom": 1.51, "mean_states_per_eV_per_atom_in_ranges_from_the_fermi_level": {"−1.5 to 0 eV": 1.3, "−0.3 to 0 eV": 1.57, "0 to 0.3 eV": 1.17, "0 to 1.5 eV": 0.51}, "shares_at_the_fermi_level_percent": {"Pt 5d": 90, "Pd 4d": 5, "Sn 5p": 1, "the rest": 4}, "states_at_the_fermi_level_per_eV_per_atom_of_its_element": {"Pd 4d": 1.21, "Pt 5d": 1.55, "Sn 5s": 0.099, "Sn 5p": 0.15}}, "ground_state": {"method": "r²SCAN", "program": "our DFT code", "energy_above_hull_meV_per_atom": 41, "magnetic_order": "none"}, "notes_on_the_results": {"notes": ["Within 1.5 eV of the Fermi level the density of states, per eV and atom and averaged over about 0.1 eV, is highest (1.63) at −0.30 eV. Within 1.5 eV of the Fermi level it is lowest (0.29) at the upper end of that range.", "The remaining notes are on the crystal's structure and ground state.", "Started from a learned potential's guess instead, DFT relaxes the crystal into another form, with space group Cmmm and 15.70 Å³ per atom, which is 18 meV per atom lower, and which the energy above the hull doesn't count."]}, "run_times": {"this_property": ["Our DFT code, r²SCAN single point with density of states (16 atoms, 256 k-points, 1,372-point k-mesh for the density of states): 2.6 min on 16 vCPUs (Intel Xeon)."]}}